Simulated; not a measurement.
{"formula": "KLiCu2Te2", "space_group": "C2/m", "property": "orbital make-up of the electronic states", "method": {"name": "r²SCAN, with Löwdin's projections of the states", "program": "our DFT code", "known_error": "In our tests on 61 crystals, our DFT code and VASP agreed within 0.05 eV on a centre and 1 point on a share nine times in ten, but another choice of orbitals often changes a share by 10 to 60% of itself, and typically moves a centre by 0.1 eV, or by 0.3 for an early metal's d and 0.7 for a metal's p."}, "notes": ["Our DFT code projects the states on free atoms' orbitals, made orthogonal by Löwdin's method, and our own script averages over energy, so counts and shares are approximate.", "A shell's centre is the mean energy of the middle 80% of its filled states, over all its element's atoms, and its marks are the means around their 10% and 90% points. Its count includes its share of the bonds, so a formally empty shell has one too.", "Energies are from the valence-band top, and states are counted down to −12 eV, or −17 for K 3p, Te 5s and Te 5p. A shell may have gaps between its marks, so its centre is a mean and needn't be a level. Weight in a distant band can pull a mark far out, and the centre too.", "The shares of the highest filled and the lowest empty state are means over any states that are degenerate with them. Those within 0.3 eV can differ, since a flatter band nearby can outweigh that state.", "These states are calculated without spin–orbit coupling, which would split Te 5p.", "The remaining notes are on the crystal's structure and ground state.", "r²SCAN puts Cu's and Ag's filled d levels too high, so such a compound's gap is typically 0.6 to 1.1 eV too narrow, and can close."], "caution": "Some of these results are doubtful; see the notes after them.", "structure": {"cell": {"a": 16.98, "b": 4.261, "c": 8.807, "beta": 113.05}, "sites": [["K", "4i", 0.1377, 0, 0.0441], ["Li", "4i", 0.3152, 0, 0.5426], ["Cu", "4i", 0.05, 0, 0.4172], ["Cu", "4i", 0.4225, 0, 0.4026], ["Te", "4i", 0.1925, 0, 0.6824], ["Te", "4i", 0.4819, 0, 0.7659]], "relaxed_in": "r²SCAN", "starting_structure": "a calculated one, made by putting other elements into a structure from the Materials Project or the Crystallography Open Database and relaxing it with the learned potential PET-OMat"}, "values": {"filled_shells": {"K 3p": {"electrons_per_atom": 6.0, "centre_eV": -15.07, "lower_mark_eV": -15.1, "upper_mark_eV": -15.0}, "Cu 3d": {"electrons_per_atom": 9.8, "centre_eV": -2.64, "lower_mark_eV": -3.9, "upper_mark_eV": -1.4}, "Te 5s": {"electrons_per_atom": 1.8, "centre_eV": -11.56, "lower_mark_eV": -12.0, "upper_mark_eV": -8.7}, "Te 5p": {"electrons_per_atom": 5.0, "centre_eV": -3.0, "lower_mark_eV": -5.0, "upper_mark_eV": -1.0}}, "shares_within_0.3_eV_of_the_valence_band_top_percent": {"Te 5p": 64, "Cu 3d": 32, "the rest": 3}, "shares_within_0.3_eV_of_the_conduction_band_bottom_percent": {"Te 5p": 26, "Cu 3d": 8, "Te 5s": 7, "the rest": 59}, "shares_of_the_highest_filled_state_percent": {"Te 5p": 70, "Cu 3d": 28, "the rest": 2}, "shares_of_the_lowest_empty_state_percent": {"Te 5p": 26, "Te 5s": 16, "Cu 3d": 8, "the rest": 50}}, "ground_state": {"method": "r²SCAN", "program": "our DFT code", "energy_above_hull_meV_per_atom": 28, "magnetic_order": "none"}, "notes_on_the_results": {"notes": ["The highest energy at which K 3p holds most of the states is −15.00 eV, and the next band begins 2.60 eV above that.", "The rest of the states lies in shells that aren't named, such as most elements' outer s, or in no orbital, as between the atoms. At the conduction-band bottom it is so large that the named shells are a poor description. Most metals' empty p shells aren't projected on, so their neighbours' counts and shares take in part of that weight."]}, "run_times": {"this_property": ["Our DFT code, r²SCAN single point with density of states (12 atoms, 196 k-points, 1,372-point k-mesh for the density of states): 1.8 min on 16 vCPUs (Intel Xeon)."]}}